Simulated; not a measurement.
{"material": "KB6", "space_group": "Pm-3m (221)", "method": "Plane-wave PAW DFT in our DFT code, on a perfect, fully ordered crystal, which may really be disordered, or stable only at another pressure or temperature. The main method, r²SCAN, relaxed it at 0 K within its space group, and searched its primitive cell for a lower electronic or magnetic state. Its Fermi surface is in r²SCAN, PBEsol, LAK (the meta-GGA of Lebeda, Aschebrock and Kümmel) and HSE06, all from that structure and any moments, with no further search. Spin–orbit coupling is left out unless it's named. The interpolated bands were cut into sheets at a row of energies, for a thermal mean at 295 K, and Chambers's formula was summed over the electrons' semiclassical orbits on them, without magnetic breakdown. Except in any section on phonons, the scattering isn't calculated. Every state is assumed to have either the same mean free path λ or the same relaxation time, whose size then cancels from the weak-field Hall coefficient.", "definitions": "The Hall tensor R is that of E = (R B) × J, and is negative for electrons. Its mean is a third of its trace. The Hall density is 1/|eR|, from that mean, and counts the carriers only for a single round pocket. ρλ is the resistivity times an equal path, and its mean is that of the mean conductivity. The Hall mobility is the size of the mean R over the mean resistivity, so in an anisotropic metal it mixes directions. It's left out where the anisotropy is extreme, or puts it above the mobility for every choice of axes. The ballistic conductance is per area of the named plane. x lies along a, y in the plane of a and b, and z at right angles to both.", "tests": "Our tests, as shares of a Hall tensor's largest component (or of 0.5e-10 m³/C, if that is more), for assumed scattering: in the main method, finer meshes and sheets moved about 4,000 metals' tensors at 0 K by a median 0.3%, about one in 100 by over 10%, and the worst by 56%. Our own sum over the triangles stands in for the orbits where the usual sheets failed, where ρλ differs over tenfold between directions, or where the tensors at 0 and 295 K lie very far apart. In PBEsol, VASP with BoltzTraP2 repeated 131 cells of up to 8 atoms within a median 2.5% for equal paths and 5% for equal times, though a tenth were over about 20% off, and the worst 73%. The finer settings moved the mean transverse magnetoresistance at 100 T nm by a median 0.3% of itself and up to 20%, where it's over 0.001%. HSE06's k-mesh is twice as coarse as the others', and neither it nor the phonons' meshes were tested.", "lab_check": "Our Hall coefficients missed their lab check, which was fixed beforehand for equal paths. In 15 nonmagnetic compounds at room temperature, two of them silicides and none an aluminide, the main method's differed from the measured ones by a median 59%, with one sign wrong, and 5 of 14 elements' signs were wrong too. For equal times the compounds' differed by 57%, with no sign wrong. With the phonons' own scattering they differed by 39%, with no sign wrong, in the 14 that gave a value. Most of the measurements are of films or were read off figures, and three doubtful ones were left out. Other studies of three of our worst misses, which we looked for only afterwards, differ from those used by up to tenfold and lie nearer to ours, so these figures may overstate our errors up to twofold.", "series": ["Crystals in Pm-3m with 6 B and 1 X in the primitive cell: Hall coefficients"], "doubts": ["Some of these results are doubtful; see the notes after them."], "with_the_phonons'_scattering": "Its phonons weren't calculated, so its stability is unchecked too.", "Hall_coefficient_at_295_K_for_assumed_scattering_1e-10_m3_C": {"r²SCAN": {"equal_mean_free_paths": 3.5, "equal_relaxation_times": 3.13}, "PBEsol": {"equal_mean_free_paths": 3.8, "equal_relaxation_times": 3.08}, "LAK": {"equal_mean_free_paths": 3.42, "equal_relaxation_times": 3.15}, "HSE06": {"equal_mean_free_paths": 3.41, "equal_relaxation_times": 3.14}}, "its_mean_for_equal_paths": {"sign": "All 4 methods with a value have it positive, though they share that assumption.", "range_across_methods_1e-10_m3_C": 0.39, "as_percent_of_their_mean_size": 11.0}, "from_that_mean": {"r²SCAN": {"sign": "as of holes", "Hall_density_1e22_per_cm3": 1.78, "Hall_density_per_atom": 0.19, "Hall_mobility_for_each_nm_of_path_cm2_V_s": 2.0}, "PBEsol": {"sign": "as of holes", "Hall_density_1e22_per_cm3": 1.64, "Hall_density_per_atom": 0.175, "Hall_mobility_for_each_nm_of_path_cm2_V_s": 2.23}, "LAK": {"sign": "as of holes", "Hall_density_1e22_per_cm3": 1.83, "Hall_density_per_atom": 0.195, "Hall_mobility_for_each_nm_of_path_cm2_V_s": 1.94}, "HSE06": {"sign": "as of holes", "Hall_density_1e22_per_cm3": 1.83, "Hall_density_per_atom": 0.195, "Hall_mobility_for_each_nm_of_path_cm2_V_s": 1.94}}, "by_band_in_r²SCAN_for_equal_paths": {"about": "The bands near the Fermi level, upwards in energy, but for those with next to no part. Two that a screw axis sticks together on a face of the zone count as one.", "bands": [{"percent_of_the_conductivity": 16.1, "part_of_the_mean_Hall_coefficient_1e-10_m3_C": 1.31}, {"percent_of_the_conductivity": 21.3, "part_of_the_mean_Hall_coefficient_1e-10_m3_C": 1.58}, {"percent_of_the_conductivity": 62.6, "part_of_the_mean_Hall_coefficient_1e-10_m3_C": 0.61}]}, "magnetoresistance": {"about": "The rise of the resistivity in a field, in % and to no finer than 0.001, for equal paths. It depends only on the field times the path. A mean is over fields and currents along x, y and z. These values have no lab check.", "transverse_mean": {"r²SCAN": {"100 T nm": 0.31, "1000 T nm": 14.0}, "PBEsol": {"100 T nm": 0.55, "1000 T nm": 16.0}, "LAK": {"100 T nm": 0.24, "1000 T nm": 13.0}, "HSE06": {"100 T nm": 0.24, "1000 T nm": 13.0}}, "longitudinal_mean": {"r²SCAN": {"100 T nm": 0.13, "1000 T nm": 2.9}, "PBEsol": {"100 T nm": 0.17, "1000 T nm": 3.1}, "LAK": {"100 T nm": 0.12, "1000 T nm": 2.9}, "HSE06": {"100 T nm": 0.12, "1000 T nm": 2.9}}}, "Fermi_surface": {"r²SCAN": {"rho_lambda_1e-16_ohm_m2": 17.5, "mean_speed_1e5_m_s": 7.44, "ballistic_conductance_1e15_S_m2": {"(001)": 0.41, "(110)": 0.433, "(111)": 0.421}}, "PBEsol": {"rho_lambda_1e-16_ohm_m2": 17.1, "mean_speed_1e5_m_s": 6.86, "ballistic_conductance_1e15_S_m2": {"(001)": 0.422, "(110)": 0.444, "(111)": 0.433}}, "LAK": {"rho_lambda_1e-16_ohm_m2": 17.6, "mean_speed_1e5_m_s": 7.48, "ballistic_conductance_1e15_S_m2": {"(001)": 0.408, "(110)": 0.431, "(111)": 0.42}}, "HSE06": {"rho_lambda_1e-16_ohm_m2": 17.6, "mean_speed_1e5_m_s": 8.35, "ballistic_conductance_1e15_S_m2": {"(001)": 0.408, "(110)": 0.431, "(111)": 0.42}}}, "at_0_K": {"Hall_coefficient_1e-10_m3_C": {"r²SCAN": {"equal_mean_free_paths": 3.4, "equal_relaxation_times": 3.13}}, "largest_change_of_a_component_with_finer_meshes_and_sheets_in_r²SCAN": {"equal_mean_free_paths": {"1e-10_m3_C": 0.002, "percent_of_the_largest_component": 0.1}, "equal_relaxation_times": {"1e-10_m3_C": 0.003, "percent_of_the_largest_component": 0.1}}}, "copper_calculated_likewise": {"Hall_coefficient_at_295_K_1e-10_m3_C": {"with_the_phonons'_scattering": {"r²SCAN": -0.399, "PBEsol": -0.389, "RPBE": -0.477}, "equal_mean_free_paths": {"r²SCAN": -0.357, "PBEsol": -0.358, "LAK": -0.35, "HSE06": -0.375}, "equal_relaxation_times": {"r²SCAN": -0.452, "PBEsol": -0.453, "LAK": -0.444, "HSE06": -0.472}}, "transverse_magnetoresistance_at_100_T_nm_percent": {"r²SCAN": 0.027, "PBEsol": 0.027, "LAK": 0.027, "HSE06": 0.028}}, "structure_in_r²SCAN": {"conventional_cell": {"lengths_A": [4.2106, 4.2106, 4.2106], "angles_deg": [90.0, 90.0, 90.0]}, "primitive_vectors_A": [[4.2106, 0.0, 0.0], [0.0, 4.2106, 0.0], [0.0, 0.0, 4.2106]], "fractional_sites": [["K", 0.0, 0.0, 0.0], ["B", 0.1991, 0.5, 0.5], ["B", 0.8009, 0.5, 0.5], ["B", 0.5, 0.1991, 0.5], ["B", 0.5, 0.8009, 0.5], ["B", 0.5, 0.5, 0.1991], ["B", 0.5, 0.5, 0.8009]]}, "notes_on_the_results": {"doubts": ["In HSE06 the program warned of a possible lower state, with a gap or unpaired spins, though true metals can get that warning too. None was searched for."]}, "run_times": ["r²SCAN relaxation of the crystal, with a search for lower electronic states, in our DFT code (7 atoms): 10 s on 32 vCPUs (AMD EPYC).", "r²SCAN Fermi sheets at 295 K, with their orbits in a magnetic field, in our DFT code (7 atoms): 30 s on 16 vCPUs (Intel Xeon).", "r²SCAN Fermi sheets at 0 K, with their orbits in a magnetic field, in our DFT code, 2 runs (7 atoms): 7 to 12 s each on 16 vCPUs (Intel Xeon).", "PBEsol Fermi sheets at 295 K, with their orbits in a magnetic field, in our DFT code (7 atoms): 18 s on 16 vCPUs (Intel Xeon).", "LAK Fermi sheets at 295 K, with their orbits in a magnetic field, in our DFT code (7 atoms): 13 s on 16 vCPUs (Intel Xeon).", "HSE06 Fermi sheets at 295 K, with their orbits in a magnetic field, in our DFT code (7 atoms): 15 s on 16 vCPUs (AMD EPYC)."]}